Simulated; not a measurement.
{"formula": "Ag2MgHgCl6", "space_group": "R3", "property": "relaxed structure and formation energy", "method": {"name": "r²SCAN", "program": "dft", "known_error": "On oxides and halides in our tests, it missed measured formation enthalpies by 0.07 eV per atom and volumes by 1% on average. Its competing phases and elements may have used any of our builds. Put on one zero, their energies agreed within 0.13 meV per atom in nine of ten, but about one magnetic run in fifty ended in another state."}, "notes": ["A learned potential took the relaxation's first steps, and DFT finished it. No distortion of lower symmetry was looked for, except any that an order of spins or orbitals brings, so the crystal may be unstable against one.", "The values with spin–orbit coupling rest on a further run, with no atom moved. All the others leave it out.", "The hull is built from a list of measured and predicted phases of these elements, in the same method. Most of those were relaxed by a learned potential and then loosely by DFT, which in a few left the potential's cell as it was.", "In our tests the cohesive energies of 22 transition metals missed by 0.4 eV per atom on average, and a compound carries its elements' errors in proportion.", "A label such as Ag1 counts that element's sites, in the structure's order.", "The formation energy is relative to fcc Ag, hcp Mg, solid Hg and Cl₂ molecules.", "Our list of phases has no other structure of this formula, so none was compared.", "r²SCAN puts Cu's and Ag's filled d levels too high, so such a compound's gap is typically 1 to 2 eV too narrow, and can close."], "structure": {"cell": {"a": 6.754, "c": 17.655}, "sites": [["Ag", "3a", 0, 0, 0], ["Ag", "3a", 0, 0, 0.49], ["Mg", "3a", 0, 0, 0.7053], ["Hg", "3a", 0, 0, 0.2107], ["Cl", "9b", 0.0019, 0.3707, 0.4456], ["Cl", "9b", 0.0456, 0.6841, 0.2824]], "relaxed_in": "r²SCAN", "before_relaxation": {"source": "a calculated one from the Alexandria database", "space_group": "R3", "cell": {"a": 6.813, "c": 17.915}, "sites": [["Ag", "3a", 0, 0, 0], ["Ag", "3a", 0, 0, 0.4885], ["Mg", "3a", 0, 0, 0.7043], ["Hg", "3a", 0, 0, 0.2108], ["Cl", "9b", 0.002, 0.3697, 0.4438], ["Cl", "9b", 0.045, 0.6812, 0.281]]}}, "values": {"formation_energy_eV_per_atom": -1.104, "energy_above_hull_meV_per_atom": 41, "cohesive_energy_eV_per_atom": 2.67, "band_gap_eV": 1.73, "gap_is_direct": true, "least_direct_gap_eV": 1.73, "density_g_per_cm3": 4.67, "volume_Å3_per_atom": 23.25, "magnetic_order": "none", "formation_energy_with_spin_orbit_eV_per_atom": -1.099, "band_gap_with_spin_orbit_eV": 1.66, "least_direct_gap_with_spin_orbit_eV": 1.66, "dimensions_of_bonding": 3, "is_polar": true, "nearest_neighbours_Å": {"Mg–Cl": 2.49, "Ag–Cl": 2.62, "Hg–Cl": 2.63}, "neighbours": {"Ag1": "6 Cl (3 at 2.63 and 3 at 2.92 Å) [AgCl₆ octahedron, uneven bonds, angles 78 to 109°]", "Ag2": "6 Cl (3 at 2.62 and 3 at 2.99 Å) [AgCl₆ octahedron, uneven bonds, angles 71 to 111°]", "Mg": "6 Cl (3 at 2.49 and 3 at 2.55 Å) [MgCl₆ octahedron, angles 86 to 95°]", "Hg": "6 Cl (3 at 2.63 and 3 at 2.76 Å) [HgCl₆ octahedron, angles 85 to 99°]", "Cl1": "1 Mg at 2.49 Å, 2 Ag at 2.62 and 2.92 Å and 1 Hg at 2.76 Å", "Cl2": "1 Mg at 2.55 Å, 1 Hg at 2.63 Å and 2 Ag at 2.63 and 2.99 Å"}, "shortest_distances_of_other_pairs_Å": {"Ag–Hg": 3.72, "Ag–Mg": 3.8}, "lowest_mixture_of_other_formulas": [{"formula": "AgCl", "space_group": "Fm-3m", "share_of_atoms": 0.4, "formation_energy_eV_per_atom": -0.642, "structure_is_from": "the Materials Project"}, {"formula": "HgCl2", "space_group": "Pnma", "share_of_atoms": 0.3, "formation_energy_eV_per_atom": -0.796, "structure_is_from": "the Materials Project"}, {"formula": "MgCl2", "space_group": "R-3m", "share_of_atoms": 0.3, "formation_energy_eV_per_atom": -2.164, "structure_is_from": "the Materials Project"}], "energy_above_that_mixture_meV_per_atom": 41}, "notes_on_the_results": {"notes": ["Through its 6 Cl, Ag1 shares a face with 1 Hg, edges with 3 Mg, and corners with 6 Ag (Ag–Cl–Ag 119 to 125°) and 3 Hg. Through its 6 Cl, Ag2 shares a face with 1 Mg, edges with 3 Hg, and corners with 6 Ag (Ag–Cl–Ag 119 to 125°) and 3 Mg. Through its 6 Cl, Mg shares a face with 1 Ag, edges with 3 Ag, and corners with 3 Ag and 6 Hg. Through its 6 Cl, Hg shares a face with 1 Ag, edges with 3 Ag, and corners with 3 Ag and 6 Mg.", "No moments survive from a start with parallel spins.", "The band gap is direct, at Γ."]}, "run_times": {"relaxation_and_ground_state": ["The learned potential PET-MAD, first guess at the structure, which DFT may not use (10 atoms): 15 s on 4 vCPUs (AMD EPYC).", "r²SCAN single point, 3 runs (10 atoms): from 9 s (3×3×3 k-mesh) to 26 s (50 k-points, spin-polarised) on 4 vCPUs (Intel Xeon), summing to 56 s.", "r²SCAN relaxation (10 atoms, 50 k-points, 7 steps): 22 s on 4 vCPUs (Intel Xeon).", "r²SCAN single point with band energies, 2 runs (10 atoms, 50 k-points): 12 s (bands at 3 k-points) and 32 s (bands at 40 k-points) on 4 vCPUs (Intel Xeon).", "r²SCAN+SOC single point with band energies (10 atoms, 3×3×3 k-mesh, bands at 11 k-points): 12 s on 16 vCPUs (Intel Xeon).", "Together these used 12 vCPU-minutes."]}}